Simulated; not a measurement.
{"formula": "Ba4PdPt", "space_group": "C2/m", "property": "relaxed structure and formation energy", "method": {"name": "r²SCAN+rVV10", "program": "our DFT code", "known_error": "On layered crystals in our tests, it missed measured formation enthalpies by 0.08 eV per atom and volumes by 1.9% on average. Its competing phases and elements may have used any of our builds. Put on one zero, their energies agreed within 0.13 meV per atom in nine of ten, but about one magnetic run in fifty ended in another state."}, "notes": ["A learned potential took the relaxation's first steps, and DFT finished it. No distortion of lower symmetry was looked for, except any that an order of spins or orbitals brings, so the crystal may be unstable against one.", "The values with spin–orbit coupling rest on a further run, with no atom moved. All the others leave it out. In our tests on six compounds, our DFT code and VASP differed by 0.01 eV per atom on average in the coupling's effect on the formation energy.", "The hull is built from a list of measured and predicted phases of these elements, in the same method. Most of those were relaxed by a learned potential and then loosely by DFT, which in a few left the potential's cell as it was.", "In our tests the cohesive energies of 22 transition metals missed by 0.4 eV per atom on average, and a compound carries its elements' errors in proportion.", "The states at the Fermi level are averaged over about 0.1 eV.", "A label such as Ba1 counts that element's sites, in the structure's order.", "The formation energy is relative to bcc Ba, fcc Pd (ferromagnetic in r²SCAN+rVV10, unlike the real metal; the moments lower that metal by about 10 meV per Pd atom) and fcc Pt.", "Our list of phases has no other structure of this formula, so none was compared."], "values": {"formation_energy_eV_per_atom": -0.542, "energy_above_hull_meV_per_atom": 4, "cohesive_energy_eV_per_atom": 3.79, "band_gap_eV": 0.0, "states_at_fermi_level_per_eV_per_atom": 0.45, "unenhanced_sommerfeld_coefficient_mJ_per_K2_per_mol_of_atoms": 1.05, "density_g_per_cm3": 5.25, "volume_Å3_per_atom": 44.87, "magnetic_order": "none", "formation_energy_with_spin_orbit_eV_per_atom": -0.516, "band_gap_with_spin_orbit_eV": 0.0, "states_at_fermi_level_with_spin_orbit_per_eV_per_atom": 0.46, "dimensions_of_bonding": 2, "is_polar": false, "nearest_neighbours_Å": {"Ba–Pt": 3.11, "Ba–Pd": 3.14}, "neighbours": {"Ba1": "2 Pt at 3.12 Å and 1 Pd at 3.15 Å", "Ba2": "1 Pt at 3.11 Å and 2 Pd at 3.14 Å", "Pd": "6 Ba (4 at 3.14 and 2 at 3.15 Å) [octahedron, angles 86 to 94°]", "Pt": "6 Ba (2 at 3.11 and 4 at 3.12 Å) [octahedron, angles 86 to 94°]"}, "lowest_mixture_of_other_formulas": [{"formula": "Ba3Pd2", "space_group": "R-3", "share_of_atoms": 0.417, "formation_energy_eV_per_atom": -0.483, "structure_is_by_analogy": true}, {"formula": "Ba3Pt", "space_group": "R-3", "share_of_atoms": 0.333, "formation_energy_eV_per_atom": -0.534, "structure_is_from": "our own calculations"}, {"formula": "Ba2Pt", "space_group": "R-3m", "share_of_atoms": 0.25, "formation_energy_eV_per_atom": -0.668, "structure_is_from": "Alexandria"}], "energy_above_that_mixture_meV_per_atom": 4}, "structure": {"cell": {"a": 16.988, "b": 4.547, "c": 7.872, "beta": 117.69}, "sites": [["Ba", "4i", 0.113, 0, 0.7764], ["Ba", "4i", 0.3866, 0, 0.7163], ["Pd", "2a", 0, 0, 0], ["Pt", "2d", 0, 0.5, 0.5]], "relaxed_in": "r²SCAN+rVV10", "before_relaxation": {"source": "a calculated one from the Alexandria database", "space_group": "C2/m", "cell": {"a": 16.996, "b": 4.637, "c": 8.044, "beta": 118.22}, "sites": [["Ba", "4i", 0.1139, 0, 0.7766], ["Ba", "4i", 0.3857, 0, 0.7151], ["Pd", "2a", 0, 0, 0], ["Pt", "2d", 0, 0.5, 0.5]]}}, "notes_on_the_results": {"notes": ["The strongest bonds, judged by their lengths, form layers, and the shortest contact between those is Ba–Ba at 4.86 Å.", "The relaxed crystal is itself among the listed phases, one from Alexandria.", "No lower state came from starting with parallel spins."]}, "run_times": {"relaxation_and_ground_state": ["The learned potential PET-MAD, first guess at the structure, which DFT may not use (6 atoms): 16 s on 4 vCPUs (AMD EPYC).", "Our DFT code, r²SCAN+rVV10 single point, 2 runs (6 atoms): 10 s (135 k-points, light settings) and 31 s (45 k-points, spin-polarised) on 4 vCPUs (AMD EPYC).", "Our DFT code, r²SCAN+rVV10 single point, 2 runs (6 atoms, 135 k-points, spin-polarised, light settings): 9 to 10 s each on 16 vCPUs (AMD EPYC).", "Our DFT code, r²SCAN+rVV10 relaxation, 2 runs (6 atoms, 5 steps): 11 s (135 k-points) and 20 s (384 k-points) on 16 vCPUs (AMD EPYC).", "Our DFT code, r²SCAN+rVV10 single point with band energies (6 atoms, 200 k-points, bands at 282 k-points): 13 s on 16 vCPUs (AMD EPYC).", "Our DFT code, r²SCAN+rVV10 single point with density of states (6 atoms, 80 k-points, 640-point k-mesh for the density of states): 11 s on 16 vCPUs (AMD EPYC).", "Our DFT code, r²SCAN+rVV10+SOC single point with density of states (6 atoms, 80 k-points, 640-point k-mesh for the density of states): 33 s on 16 vCPUs (AMD EPYC).", "Together these used 32 vCPU-minutes."]}}